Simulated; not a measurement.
{"formula": "CaAlSiH", "space_group": "P3m1", "property": "surface energy and band edges", "of": {"face": "(0 0 0 1)", "terminations": ["Al, with Si at 0.52 Å beneath it as cut", "H, with Ca at 0.43 Å beneath it as cut"]}, "method": {"name": "r²SCAN on a slab", "program": "dft"}, "notes": ["Those differ slightly, which adds to the error of any difference between the runs, and can by itself fail a check.", "The cut breaks 6.8 Al–H (1.73 Å) bonds per nm², besides 20.3 Ca–Al (3.22 Å) contacts, for the two new faces together.", "The slab's two sides differ, so its energy and stress are their means, and any pair of numbers is in the order of the terminations.", "The slab is bare and stoichiometric. A learned potential (PET-OMat) chose its cut."], "caution": "Some of these results are doubtful; see the notes after them.", "values": {"mean_surface_energy_J_per_m2": null, "ionisation_energy_eV": null, "electron_affinity_eV": null}, "structure": {"cell": {"a": 4.126, "c": 4.732}, "sites": [["Ca", "1a", 0, 0, 0], ["Al", "1b", "1/3", "2/3", 0.4578], ["Si", "1c", "2/3", "1/3", 0.5671], ["H", "1b", "1/3", "2/3", 0.0916]], "relaxed_in": "r²SCAN", "starting_structure": "a calculated one from the Materials Project", "slab": {"atoms": 20, "thickness_A": 23.7, "surface_cell": {"a": 4.13, "b": 4.13, "gamma": 120.0}}}, "ground_state": {"method": "r²SCAN", "program": "dft", "energy_above_hull_meV_per_atom": 5, "magnetic_order": "none"}, "notes_on_the_results": {"notes": ["As cut, the slab seems to have an electric field inside, from a polar cut or from charge that passes between its sides, and it wasn't relaxed. Another termination of this face needn't have one. Such a field tilts a slab's levels, and makes its energy depend on its thickness. So its figures are unreliable, and none is given as a value.", "The remaining notes are on the crystal's structure and ground state.", "At its size, the gap in r²SCAN is typically 20 to 40% too narrow, by our tests, and can be under half the real one."], "on_the_method": {"known_error": "None applies, since it gives no value."}}, "run_times": {"this_property": ["The learned potential PET-OMat, first guess at the structure, which DFT may not use (4 atoms): 9 s on 4 vCPUs (Intel Xeon).", "The learned potential PET-OMat, screening and relaxations of candidate slabs, 5 runs (at most 128 atoms): from 48 s (1 face) to 3.4 min (13 faces) on 16 vCPUs (AMD EPYC), summing to 7.7 min.", "r²SCAN single point, 14 runs: from 14 s (16 atoms, 16 k-points, cell with vacuum) to 2.3 min (4 atoms, 4,508 k-points) on 4 vCPUs (Intel Xeon), summing to 9.8 min.", "r²SCAN single point, 18 runs: from 12 s (20 atoms, 196 k-points, cell with vacuum) to 3.0 min (64 atoms, 70 k-points, cell with vacuum) on 16 vCPUs, summing to 16 min.", "r²SCAN single point, 3 runs: from 3 s (4 atoms, 392 k-points) to 32 s (4 atoms, 3,234 k-points) on 4 vCPUs, summing to 47 s.", "r²SCAN single point, 2 runs (40 atoms, cell with vacuum): 65 s (28 k-points) and 1.9 min (112 k-points) on 16 vCPUs (Intel Xeon).", "r²SCAN relaxation in a fixed cell, 8 runs (cell with vacuum): from 11 s (16 atoms, 30 k-points, 5 steps) to 62 s (40 atoms, 45 k-points, 5 steps) on 16 vCPUs, summing to 3.6 min.", "r²SCAN single point with band energies, 2 runs (cell with vacuum): 14 s (24 atoms, 42 k-points, bands at 33 k-points) and 4.0 min (40 atoms, 98 k-points, bands at 26 k-points) on 16 vCPUs.", "r²SCAN single point with band energies (4 atoms, 288 k-points, bands at 1 k-point): 7 s on 4 vCPUs (Intel Xeon).", "HSE06 single point with band energies (4 atoms, 288 k-points, bands at 1 k-point): 8 s on 16 vCPUs (AMD EPYC).", "HSE06 single point, 3 runs (cell with vacuum): from 28 s (16 atoms, 16 k-points) to 50 s (28 atoms, 15 k-points) on 16 vCPUs, summing to 2.1 min.", "Together these used 11 vCPU-hours.", "These runs were for 7 cuts of its faces together."]}}